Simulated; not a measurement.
{"series": "Core levels after a step on several surfaces: W(CO)₆ dissociates at its bond to CO", "what_changes": "the surface", "about": "These values are gathered from the members' own records, and the series may have further members that aren't given here. A pair of members is compared in the methods that have both. The methods disagree on it if two put it in opposite orders, each by more than any stated margin, and it's otherwise too close to tell if one is within that margin. Signs are counted likewise. A percentage is null where the mean size is within the margin. Agreement between methods doesn't show that they're right.", "quantities": [{"quantity": "W 4f7/2 binding energy from the Fermi level, in eV", "methods_and_checks": ["Plane-wave PAW DFT in VASP 6.6.1, as the difference of total energies with and without a core hole, corrected on a surface for the hole's periodic images. Each functional takes the same structure, which r²SCAN+rVV10 in our DFT code relaxed, mostly from a learned potential's proposal. Each element's binding energies are tied to one measured line, so the functionals' agreement on their size shows little, and it's their changes between members that test them. The runs have a frozen core, and on our test molecules r²SCAN's 2p shifts of Al, Si, P and S were on average 6 to 7% larger than all-electron PySCF's, by up to 0.6 eV, and some metals' were off by as large a share or more. A small shift whose initial- and final-state parts nearly cancel can be off by a larger one. A member with unlike atoms of an element gives the sort that its note names. Unless the quantity names an element, that atom can be of another element from one member to the next, as the one that binds comes first. Outside metals each face has its own zero, its vacuum level, so a change of binding energy between faces includes that of their potentials, and spectra wouldn't show it as it stands. Members can differ in their site and coverage, and their own records have the known errors."], "members": [{"member": "bare Al(111)", "note": "4f7/2 of W in C5O5W, bonded to 5 C, and to 3 Al of the surface; its sort is unchecked against measurements", "r²SCAN": 31.73, "RPBE": 31.7, "PBEsol": 31.67}, {"member": "bare Cu(111)", "note": "4f7/2 of W in C5O5W, bonded to 5 C, and to 2 Cu of the surface; its sort is unchecked against measurements", "r²SCAN": 31.27, "RPBE": 31.29, "PBEsol": 31.23}, {"member": "bare Ir(111)", "note": "4f7/2 of W in C5O5W, bonded to 5 C, and to 3 Ir of the surface; its own record has a doubt; its sort is unchecked against measurements", "r²SCAN": 30.96, "RPBE": 30.99, "PBEsol": 30.95}, {"member": "bare Mo(110)", "note": "4f7/2 of W in C5O5W, bonded to 5 C, and to 2 Mo of the surface; its sort is unchecked against measurements", "r²SCAN": 31.19, "RPBE": 31.21, "PBEsol": 31.18}, {"member": "bare Pt(111)", "note": "4f7/2 of W in C5O5W, bonded to 5 C, and to 2 Pt of the surface; its own record has a doubt; its sort is unchecked against measurements", "r²SCAN": 31.11, "RPBE": 31.11, "PBEsol": 31.07}, {"member": "bare Ru(0001)", "note": "4f7/2 of W in C5O5W, bonded to 5 C, and to 3 Ru of the surface; its sort is unchecked against measurements", "r²SCAN": 31.14, "RPBE": 31.15, "PBEsol": 31.12}, {"member": "bare TiN(100)", "note": "4f7/2 of W in C5O5W, bonded to 5 C, and to Ti of the surface; its own record has a doubt; its sort is unchecked against measurements", "r²SCAN": 31.32, "RPBE": 31.23, "PBEsol": 31.15}, {"member": "bare W(110)", "note": "4f7/2 of W in C5O5W, bonded to 5 C, and to 2 W of the surface; its sort is unchecked against measurements", "r²SCAN": 31.13, "RPBE": 31.14, "PBEsol": 31.12}], "agreement": {"margin": 0.1, "all methods": {"on_each_member's_sign": {"agree": 8, "disagree": 0}, "on_each_pair's_order": {"agree": 16, "disagree": 0, "too_close_to_tell": 12}}, "RPBE against r²SCAN": {"on_each_member's_sign": {"agree": 8, "disagree": 0}, "on_each_pair's_order": {"agree": 17, "disagree": 0, "too_close_to_tell": 11}, "mean_difference": -0.00375, "mean_absolute_difference_as_percent_of_the_mean_size": 0.1, "mean_absolute_difference_in_changes_between_members_as_percent_of_their_mean_size": 16.6}, "PBEsol against r²SCAN": {"on_each_member's_sign": {"agree": 8, "disagree": 0}, "on_each_pair's_order": {"agree": 16, "disagree": 0, "too_close_to_tell": 12}, "mean_difference": -0.045, "mean_absolute_difference_as_percent_of_the_mean_size": 0.1, "mean_absolute_difference_in_changes_between_members_as_percent_of_their_mean_size": 21.4}}}, {"quantity": "C 1s binding energy from the Fermi level, in eV", "methods_and_checks": ["Plane-wave PAW DFT in VASP 6.6.1, as the difference of total energies with and without a core hole, corrected on a surface for the hole's periodic images. Each functional takes the same structure, which r²SCAN+rVV10 in our DFT code relaxed, mostly from a learned potential's proposal. Each element's binding energies are tied to one measured line, so the functionals' agreement on their size shows little, and it's their changes between members that test them. The runs have a frozen core, and on our test molecules r²SCAN's 2p shifts of Al, Si, P and S were on average 6 to 7% larger than all-electron PySCF's, by up to 0.6 eV, and some metals' were off by as large a share or more. A small shift whose initial- and final-state parts nearly cancel can be off by a larger one. A member with unlike atoms of an element gives the sort that its note names. Unless the quantity names an element, that atom can be of another element from one member to the next, as the one that binds comes first. Outside metals each face has its own zero, its vacuum level, so a change of binding energy between faces includes that of their potentials, and spectra wouldn't show it as it stands. Members can differ in their site and coverage, and their own records have the known errors."], "members": [{"member": "bare Al(111)", "note": "1s of C in CO, bonded to O, and to Al of the surface; its sort is unchecked against measurements", "r²SCAN": 285.85, "RPBE": 285.63, "PBEsol": 285.85}, {"member": "bare Cu(111)", "note": "1s of C in CO, bonded to O, and to 3 Cu of the surface; its sort is unchecked against measurements", "r²SCAN": 285.61, "RPBE": 285.51, "PBEsol": 285.75}, {"member": "bare Ir(111)", "note": "1s of C in CO, bonded to O, and to Ir of the surface; its own record has a doubt; its sort is unchecked against measurements", "r²SCAN": 286.12, "RPBE": 285.93, "PBEsol": 286.14}, {"member": "bare Mo(110)", "note": "1s of C in CO, bonded to O, and to 3 Mo of the surface; its sort is unchecked against measurements", "r²SCAN": 284.48, "RPBE": 284.51, "PBEsol": 284.74}, {"member": "bare Pt(111)", "note": "1s of C in CO, bonded to O, and to 3 Pt of the surface; its own record has a doubt; its sort is unchecked against measurements", "r²SCAN": 285.71, "RPBE": 285.66, "PBEsol": 285.84}, {"member": "bare Ru(0001)", "note": "1s of C in C5O5W, bonded to O and W, and to 3 Ru of the surface; its sort is unchecked against measurements", "r²SCAN": 285.33, "RPBE": 285.3, "PBEsol": 285.51}, {"member": "bare TiN(100)", "note": "1s of C in CO, bonded to O, and to Ti of the surface; its own record has a doubt; its sort is unchecked against measurements", "r²SCAN": 285.9, "RPBE": 285.7, "PBEsol": 285.95}, {"member": "bare W(110)", "note": "1s of C in C5O5W, bonded to O and W, and to 3 W of the surface; the mean of 2 at 284.08 and 1 at 284.75 in r²SCAN; its sort is unchecked against measurements", "r²SCAN": 284.3, "RPBE": 284.36, "PBEsol": 284.58}], "agreement": {"margin": 0.1, "all methods": {"on_each_member's_sign": {"agree": 8, "disagree": 0}, "on_each_pair's_order": {"agree": 23, "disagree": 0, "too_close_to_tell": 5}}, "RPBE against r²SCAN": {"on_each_member's_sign": {"agree": 8, "disagree": 0}, "on_each_pair's_order": {"agree": 24, "disagree": 0, "too_close_to_tell": 4}, "mean_difference": -0.0875, "mean_absolute_difference_as_percent_of_the_mean_size": 0.0, "mean_absolute_difference_in_changes_between_members_as_percent_of_their_mean_size": 16.9}, "PBEsol against r²SCAN": {"on_each_member's_sign": {"agree": 8, "disagree": 0}, "on_each_pair's_order": {"agree": 24, "disagree": 0, "too_close_to_tell": 4}, "mean_difference": 0.132, "mean_absolute_difference_as_percent_of_the_mean_size": 0.0, "mean_absolute_difference_in_changes_between_members_as_percent_of_their_mean_size": 16.6}}}, {"quantity": "O 1s binding energy from the Fermi level, in eV", "methods_and_checks": ["Plane-wave PAW DFT in VASP 6.6.1, as the difference of total energies with and without a core hole, corrected on a surface for the hole's periodic images. Each functional takes the same structure, which r²SCAN+rVV10 in our DFT code relaxed, mostly from a learned potential's proposal. Each element's binding energies are tied to one measured line, so the functionals' agreement on their size shows little, and it's their changes between members that test them. The runs have a frozen core, and on our test molecules r²SCAN's 2p shifts of Al, Si, P and S were on average 6 to 7% larger than all-electron PySCF's, by up to 0.6 eV, and some metals' were off by as large a share or more. A small shift whose initial- and final-state parts nearly cancel can be off by a larger one. A member with unlike atoms of an element gives the sort that its note names. Unless the quantity names an element, that atom can be of another element from one member to the next, as the one that binds comes first. Outside metals each face has its own zero, its vacuum level, so a change of binding energy between faces includes that of their potentials, and spectra wouldn't show it as it stands. Members can differ in their site and coverage, and their own records have the known errors."], "members": [{"member": "bare Al(111)", "note": "1s of O in C5O5W, bonded to C; its sort is unchecked against measurements", "r²SCAN": 532.71, "RPBE": 532.6, "PBEsol": 532.71}, {"member": "bare Cu(111)", "note": "1s of O in CO, bonded to C; its sort is unchecked against measurements", "r²SCAN": 531.34, "RPBE": 531.32, "PBEsol": 531.42}, {"member": "bare Ir(111)", "note": "1s of O in C5O5W, bonded to C; the mean of 2 at 530.83 and 3 at 532.11 in r²SCAN; its own record has a doubt; its sort is unchecked against measurements", "r²SCAN": 531.6, "RPBE": 531.56, "PBEsol": 531.64}, {"member": "bare Mo(110)", "note": "1s of O in C5O5W, bonded to C, and to 3 Mo of the surface; its sort is unchecked against measurements", "r²SCAN": 531.74, "RPBE": 531.76, "PBEsol": 531.96}, {"member": "bare Pt(111)", "note": "1s of O in CO, bonded to C; its own record has a doubt; its sort is unchecked against measurements", "r²SCAN": 530.29, "RPBE": 530.34, "PBEsol": 530.43}, {"member": "bare Ru(0001)", "note": "1s of O in C5O5W, bonded to C, and to Ru of the surface; its sort is unchecked against measurements", "r²SCAN": 531.09, "RPBE": 531.1, "PBEsol": 531.23}, {"member": "bare TiN(100)", "note": "1s of O in C5O5W, bonded to C, and to Ti of the surface; its own record has a doubt; its sort is unchecked against measurements", "r²SCAN": 532.94, "RPBE": 532.75, "PBEsol": 532.87}, {"member": "bare W(110)", "note": "1s of O in C5O5W, bonded to C, and to 2 W of the surface; its sort is unchecked against measurements", "r²SCAN": 531.05, "RPBE": 531.12, "PBEsol": 531.3}], "agreement": {"margin": 0.1, "all methods": {"on_each_member's_sign": {"agree": 8, "disagree": 0}, "on_each_pair's_order": {"agree": 27, "disagree": 0, "too_close_to_tell": 1}}, "RPBE against r²SCAN": {"on_each_member's_sign": {"agree": 8, "disagree": 0}, "on_each_pair's_order": {"agree": 27, "disagree": 0, "too_close_to_tell": 1}, "mean_difference": -0.0263, "mean_absolute_difference_as_percent_of_the_mean_size": 0.0, "mean_absolute_difference_in_changes_between_members_as_percent_of_their_mean_size": 9.7}, "PBEsol against r²SCAN": {"on_each_member's_sign": {"agree": 8, "disagree": 0}, "on_each_pair's_order": {"agree": 27, "disagree": 0, "too_close_to_tell": 1}, "mean_difference": 0.1, "mean_absolute_difference_as_percent_of_the_mean_size": 0.0, "mean_absolute_difference_in_changes_between_members_as_percent_of_their_mean_size": 12.7}}}, {"quantity": "shift from the substrate's own line, of a surface atom that the species has changed, in eV", "methods_and_checks": ["Plane-wave PAW DFT in VASP 6.6.1, as the difference of total energies with and without a core hole, corrected on a surface for the hole's periodic images. Each functional takes the same structure, which r²SCAN+rVV10 in our DFT code relaxed, mostly from a learned potential's proposal. Each element's binding energies are tied to one measured line, so the functionals' agreement on their size shows little, and it's their changes between members that test them. The runs have a frozen core, and on our test molecules r²SCAN's 2p shifts of Al, Si, P and S were on average 6 to 7% larger than all-electron PySCF's, by up to 0.6 eV, and some metals' were off by as large a share or more. A small shift whose initial- and final-state parts nearly cancel can be off by a larger one. A member with unlike atoms of an element gives the sort that its note names. Unless the quantity names an element, that atom can be of another element from one member to the next, as the one that binds comes first. Outside metals each face has its own zero, its vacuum level, so a change of binding energy between faces includes that of their potentials, and spectra wouldn't show it as it stands. Members can differ in their site and coverage, and their own records have the known errors."], "members": [{"member": "bare Al(111)", "note": "2p3/2 of surface Al bonded to 9 Al, and to C of the species; its sort is unchecked against measurements", "r²SCAN": 0.28, "RPBE": 0.29, "PBEsol": 0.27}, {"member": "bare Cu(111)", "note": "2p3/2 of surface Cu bonded to 9 Cu, and to C of the species; the mean of 2 at -0.15 and 3 at 0.20 in r²SCAN; its sort is unchecked against measurements", "r²SCAN": 0.06, "RPBE": 0.05, "PBEsol": 0.05}, {"member": "bare Ir(111)", "note": "4f7/2 of surface Ir bonded to 9 Ir, and to C of the species; its own record has a doubt; its sort is unchecked against measurements", "r²SCAN": 0.24, "RPBE": 0.2, "PBEsol": 0.18}, {"member": "bare Mo(110)", "note": "3d5/2 of surface Mo bonded to 10 Mo, and to C and O of the species; its sort is unchecked against measurements", "r²SCAN": -0.06, "RPBE": -0.09, "PBEsol": -0.08}, {"member": "bare Pt(111)", "note": "4f7/2 of surface Pt bonded to 9 Pt, and to C of the species; its own record has a doubt; its sort is unchecked against measurements", "r²SCAN": 0.11, "RPBE": 0.06, "PBEsol": 0.05}, {"member": "bare Ru(0001)", "note": "3d5/2 of surface Ru bonded to 9 Ru, and to C of the species; its sort is unchecked against measurements", "r²SCAN": -0.33, "RPBE": -0.31, "PBEsol": -0.29}, {"member": "bare TiN(100)", "note": "2p3/2 of surface Ti bonded to 5 N, and to C of the species; its own record has a doubt; its sort is unchecked against measurements", "r²SCAN": -0.08, "RPBE": -0.09, "PBEsol": -0.09}, {"member": "bare W(110)", "note": "4f7/2 of surface W bonded to 10 W, and to O and C of the species; its sort is unchecked against measurements", "r²SCAN": 0.1, "RPBE": 0.08, "PBEsol": 0.09}], "agreement": {"margin": 0.1, "all methods": {"on_each_member's_sign": {"agree": 3, "disagree": 0, "too_close_to_tell": 5}, "on_each_pair's_order": {"agree": 22, "disagree": 0, "too_close_to_tell": 6}}, "RPBE against r²SCAN": {"on_each_member's_sign": {"agree": 3, "disagree": 0, "too_close_to_tell": 5}, "on_each_pair's_order": {"agree": 23, "disagree": 0, "too_close_to_tell": 5}, "mean_difference": -0.0163, "mean_absolute_difference_as_percent_of_the_mean_size": 15.1, "mean_absolute_difference_in_changes_between_members_as_percent_of_their_mean_size": 12.6}, "PBEsol against r²SCAN": {"on_each_member's_sign": {"agree": 3, "disagree": 0, "too_close_to_tell": 5}, "on_each_pair's_order": {"agree": 22, "disagree": 0, "too_close_to_tell": 6}, "mean_difference": -0.0175, "mean_absolute_difference_as_percent_of_the_mean_size": 17.5, "mean_absolute_difference_in_changes_between_members_as_percent_of_their_mean_size": 15.3}}}]}